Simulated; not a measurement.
{"formula": "CsScMo2O8", "space_group": "P-3m1", "property": "point defect", "of": {"defect": "Ba on Cs's site"}, "method": {"name": "r²SCAN supercell at one k-point, searched from several starting structures in PBEsol, relaxed in VASP, given its energies by single points in our DFT code, corrected for its size, and set against HSE06's band edges", "program": "VASP 6.6.1 for the supercells' structures, with our DFT code for their energies, our DFT code for the band edges and the permittivity, and pydefect 0.10.1 for the correction", "known_error": "Twenty donors' levels were 0.15 eV from measured ones on average, but the seven deeper than 0.1 eV were 0.4 off and the worst 1.4; formation energies were 0.5 eV off for Schottky and Frenkel pairs, nearly all in halides, and a like calculation of neutral oxygen vacancies was 0.8 eV off. All those tests but the oxygen vacancies' had VASP's energies for the supercells, and not our DFT code's. The cells weren't relaxed again in our DFT code, which would usually change the energies only slightly. A capture's relaxation and emission peak are more sensitive to that."}, "notes": ["Charges from +1 to −1 were calculated, in a supercell of 48 atoms whose images lie 10.0 Å apart. There, at one mean-value k-point, away from Γ, VASP relaxed 13 defect structures with PBEsol, and then, with r²SCAN, the best at each charge that the defect held. A relaxation stops, often at its first step in the second functional, once it is predicted to gain under 4 meV more in the first or 8 meV in the second, and that gain is counted. One that runs out of steps may have up to 50 meV left. The size correction (after Kumagai and Oba) uses a static permittivity of 5.5 to 8.4 by axis.", "Only the nearest neighbours are listed, so longer bonds may be left out. In such a compound of Mo, HSE06's gap may be too wide as well as too narrow, and the levels' depths err with it. The edges' error also passes into the formation energies of charged states, and of those with a shallow or localised carrier.", "The remaining notes are on the crystal's structure and ground state.", "In a wide-gap oxide of Ti, V, Nb, Ta, Mo or W, the gap in r²SCAN is typically 0 to 15% below the measured edge of absorption, by our tests."], "caution": "Some of these results are doubtful; see the notes after them.", "structure": {"cell": {"a": 5.837, "c": 8.083}, "sites": [["Cs", "1a", 0, 0, 0], ["Sc", "1b", 0, 0, 0.5], ["Mo", "2d", "1/3", "2/3", 0.2777], ["O", "2d", "1/3", "2/3", 0.0646], ["O", "6i", 0.1662, 0.8338, 0.3464]], "relaxed_in": "r²SCAN", "starting_structure": "a calculated one from the Materials Cloud three-dimensional crystals database, as copied in the data set Massive Atomic Diversity"}, "values": {"host_band_gap_eV": 5.21, "stable_charges": [1, 0], "further_charges_may_be_stable": true, "transition_levels": [{"charges": "+1/0", "above_valence_band_eV": 3.88, "below_conduction_band_eV": 1.33, "kind": "electron localised at the defect"}], "formation_energy_with_fermi_level_at_valence_band_top_eV": {"+1": -2.71, "0": 1.17}, "formation_energy_with_fermi_level_in_mid_gap_eV": -0.11, "growth_for_these_energies": {"favours_the_defect": "most", "chemical_potentials_from_elements_at_0_K_eV": {"Ba": -5.53, "Cs": -2.94}, "in_equilibrium_with": ["solid Sc₂Mo₃O₁₂ from the Materials Project", "solid MoO₂ from the Materials Project", "solid Sc₂O₃ from the Materials Project", "solid BaMoO₄ from the Materials Project"]}, "unpaired_electrons": {"+1": 0, "0": 1}, "capture_of_a_carrier": {"charge_before": 0, "captures": "hole", "zero_phonon_line_eV": 3.88, "relaxation_energy_eV": 1.16, "mean_phonon_energy_meV": 84, "huang_rhys_factor": null, "classical_barrier_to_nonradiative_capture_eV": 1.59, "emission_peak_if_radiative_eV": 2.72, "emission_width_at_300_K_eV": 0.76}}, "ground_state": {"method": "r²SCAN", "program": "our DFT code", "energy_above_hull_meV_per_atom": 0, "magnetic_order": "none"}, "notes_on_the_results": {"notes": ["Aligned by the mean electrostatic potential, HSE06's valence-band top lies 0.69 eV below r²SCAN's, and its conduction-band bottom 0.39 eV above r²SCAN's, whose gap is 4.13 eV with the supercell's settings. Unless it is said below, a deep level stays put while those edges move, so its depth changes by that edge's shift.", "The formation energies and levels are from single points in our DFT code with r²SCAN, at the same k-point, on the structures that VASP relaxed: the perfect cell's and the defect's at charges of +1, 0 and −1, and also as the trapped electron distorts it. The elements' energies are our DFT code's too, as the chemical potentials are. The structures, the spins, the orbitals that decide which states count and the relaxation that follows a capture are VASP's. So are r²SCAN's own gap and band edges above, and the energy by which the perfect crystal traps a carrier, which therefore compares only roughly with the energies here.", "At the level (+1/0) the electron is localised on a single Mo (one with 4 O neighbours). Its energy is taken from the orbital that it fills, in the distorted cell with that orbital empty, since r²SCAN would spread it out, and moves with the conduction-band bottom from r²SCAN to HSE06. It isn't known whether the defect can turn negative, since no starting structure put a second electron into the first one's distortion.", "At a charge of +1, it has 10 O at 2.90 to 3.52 Å, where Cs had 12 O at 3.27 to 3.41 Å (of which 2 O are now 3.68 to 3.77 Å away), and lies 0.4 Å off the site. At a charge of 0 the defect has the localised electron. 66% of its orbital is on one Mo, with 21% in all on three O nearby. The Mo's 4 bonds to O, of 1.72 to 1.80 Å, lengthen by 0.06 Å. Farther out, one Ba at 4.19 Å moves most, by 0.86 Å.", "At a charge of 0 the defect can capture a hole from the valence-band top, which frees 3.88 eV. The atoms then move, and give 1.16 eV to phonons, so the emission peaks at 2.72 eV. Of that relaxation, 0.36 eV is the correction for the cell's size, mostly for the ions' polarisation beyond it. The motion and its forces are only those within the cell. By the forces that set off that motion, the phonons' mean energy is 84 meV, and so the Huang–Rhys factor is 14. That makes the band 0.73 eV wide at half its height in the cold, and 0.76 eV at 300 K. The two states' parabolas cross 1.6 eV up, which is the classical barrier to capture without light. Any error in HSE06's gap passes into these energies. Stiff modes rule the phonons' mean energy, and far softer ones may rule the atoms' motion, so that Huang–Rhys factor can't be trusted. The hole is taken from its band's edge, though by this method it first traps itself in this crystal, by 0.67 eV, which would lower the zero-phonon line by as much. In our tests in GaN, this method's emission peaks were 0.15 to 0.9 eV too low.", "At a charge of −1 the extra electrons spread widely from each of the search's usual starting structures that settled in PBEsol, whose conduction band lies too low. So four distorted starting structures were relaxed again at a k-point where that band lies 0.06 eV higher. None gave a settled structure with those electrons localised in the gap. A DX centre isn't ruled out.", "By this method an electron also traps itself in the perfect crystal, by 0.50 eV, so no more than the rest of its depth binds it to the defect.", "O₂ is taken as no richer than at 1000 K and 1 bar, and all else is at 0 K. With the Fermi level less than 2.71 eV above the valence-band top its energy is below zero, so it would form until it had pushed the Fermi level back."]}, "run_times": {"this_property": ["Our DFT code, r²SCAN single point (12 atoms, 48 k-points): 6 s on 4 vCPUs (AMD EPYC).", "Our DFT code, HSE06 single point (12 atoms, 36 k-points): 18 s on 16 vCPUs (AMD EPYC).", "Our DFT code, r²SCAN single point with band energies (12 atoms, 100 k-points, bands at 4 k-points): 7 s on 4 vCPUs (AMD EPYC).", "Our DFT code, r²SCAN DFPT Γ-point phonons, permittivity and Born charges with their ground state (12 atoms, 48 k-points, further k-points of its own for the field's response): 25 s on 16 vCPUs (AMD EPYC).", "pydefect, finite-size charge corrections, 25 runs: 2 to 5 s each on 4 vCPUs (AMD EPYC), summing to 77 s.", "Our DFT code, r²SCAN single point, 5 runs (48 atoms, 1 k-point): from 14 s (charged cell) to 33 s (spin-polarised, charged cell) on 4 vCPUs (Intel Xeon), summing to 1.7 min.", "Our DFT code, r²SCAN single point with band energies (12 atoms, 100 k-points, bands at 14 k-points): 12 s on 4 vCPUs (Intel Xeon).", "Its runs, timed or not, include those on the perfect crystal, and any on an element, but not those behind its hull of competing phases."]}}